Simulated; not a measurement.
{"formula": "MgMnIr2", "space_group": "P4/mmm", "property": "plasma frequency and Fermi velocity", "method": {"name": "r²SCAN", "program": "The DFT code and BoltzTraP2 26.3.1", "known_error": "In our tests on 28 metals, its plasma frequencies missed the measured ones by 13% in the median and were mostly too high, most of all in the magnets Fe and FeSn, at 1.7 and 2.6 times the measured."}, "notes": ["BoltzTraP2 interpolated the bands from 1024 irreducible k-points. The sums over the Fermi surface are at 300 K, without spin–orbit coupling, averaged over magnetic domains. The plasma frequency is Drude's, unscreened. All electrons are taken to have one mean free path λ, which isn't calculated. Correlations that make electrons heavier are left out.", "These are the figures of the magnetic order that is given, and can change much with that order.", "The remaining notes are on the crystal's structure and ground state.", "r²SCAN can give a metal moments that are too large, or that the real one lacks, and can choose the wrong order."], "values": {"plasma_frequency_eV": 3.55, "rms_fermi_velocity_1e5_m_per_s": 4.02, "resistivity_times_mean_free_path_1e-16_ohm_m2": 17.2, "lowest_plasma_frequency_eV": 3.42, "highest_plasma_frequency_eV": 3.8, "resistivity_times_mean_free_path_along_best_axis_1e-16_ohm_m2": 17.2, "resistivity_times_mean_free_path_along_worst_axis_1e-16_ohm_m2": 17.3}, "structure": {"cell": {"a": 4.303, "c": 3.044}, "sites": [["Mg", "1a", 0, 0, 0], ["Mn", "1c", 0.5, 0.5, 0], ["Ir", "2e", 0, 0.5, 0.5]], "relaxed_in": "r²SCAN", "starting_structure": "a calculated one from the Open Quantum Materials Database"}, "ground_state": {"method": "r²SCAN", "program": "dft", "energy_above_hull_meV_per_atom": 42, "magnetic_order": "antiferromagnetic"}, "notes_on_the_results": {"notes": ["The plasma frequency is 3.42 eV in the ab plane and 3.80 along c, with a root mean square of 3.55. On their own k-mesh, these sums have 0.42 states per eV and atom at the Fermi level.", "The resistivity times λ is 17.3 × 10⁻¹⁶ Ω m² in the ab plane and 17.2 along c, with a harmonic mean of 17.2."]}, "run_times": {"this_property": ["r²SCAN single point with band energies, 9 runs (16 atoms, 1,024 k-points, spin-polarised): from 49 s (bands at 168 k-points) to 1.8 min (bands at 341 k-points) on 16 vCPUs, summing to 12 min.", "BoltzTraP2, band interpolation and Boltzmann transport, 4 runs (16 atoms, 18 bands): from 5 s (64 irreducible k-points) to 13 s (1,024 irreducible k-points) on 4 vCPUs (AMD EPYC), summing to 30 s.", "Together these used 3.1 vCPU-hours."]}}